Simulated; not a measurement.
{"formula": "Ca5Pd2In", "space_group": "I4/mcm", "property": "surface energy and work function", "of": {"face": "(0 0 1)", "termination": "half a plane of In, with 2 Ca at 1.64 Å beneath it as cut"}, "method": {"name": "r²SCAN on a slab", "program": "dft", "known_error": "In our r²SCAN tests, work functions were 0.2 eV too low on average and up to 0.7 (37 faces of 16 crystals), and five elements' mean surface energies within 21% of measurement; compounds' are untested."}, "notes": ["The surface stress is rough: in our test on one face of a metal, it went from 0.8 to 1.9 N/m with the mesh and the thickness.", "The cut leaves half of one plane on each side, and a face that ends in a whole plane can have very different values.", "The cut breaks 16.0 Ca–In (3.37 to 3.62 Å) and 6.4 Ca–Ca (3.75 Å) bonds per nm², for the two new faces together.", "The slab is bare and stoichiometric. A learned potential (PET-OMat) chose its cut and starting positions, from which r²SCAN relaxed it. A reconstruction may have been missed, and no other thickness was tried."], "structure": {"cell": {"a": 7.904, "c": 14.469}, "sites": [["Ca", "4c", 0, 0, 0], ["Ca", "16l", 0.1694, 0.6694, 0.1363], ["Pd", "8h", 0.3762, 0.8762, 0], ["In", "4a", 0, 0, 0.25]], "relaxed_in": "r²SCAN", "starting_structure": "a calculated one from the Alexandria database", "slab": {"atoms": 32, "thickness_A": 14.5, "surface_cell": {"a": 7.9, "b": 7.9, "gamma": 90.0}}}, "values": {"surface_energy_J_per_m2": 0.73, "work_function_eV": 3.59, "tensile_surface_stress_averaged_over_directions_N_per_m": 0.0, "outer_atoms_move_out_from_slab_middle_A": {"In": -0.28}}, "ground_state": {"method": "r²SCAN", "program": "dft", "energy_above_hull_meV_per_atom": 0, "magnetic_order": "none"}, "notes_on_the_results": {"notes": ["Another cut of this face gives 0.79 J/m², as the mean of its two sides."]}, "run_times": {"this_property": ["The learned potential PET-OMat, first guess at the structure, which DFT may not use (16 atoms): 10 s on 4 vCPUs (AMD EPYC).", "The learned potential PET-OMat, screening and relaxations of candidate slabs, 3 runs (at most 112 atoms): from 71 s (1 face) to 3.7 min (13 faces) on 16 vCPUs (AMD EPYC), summing to 6.1 min.", "r²SCAN relaxation in a fixed cell, 7 runs (cell with vacuum): from 36 s (32 atoms, 16 k-points, 5 steps) to 1.7 min (64 atoms, 12 k-points, 4 steps) on 16 vCPUs, summing to 6.9 min.", "r²SCAN single point, 11 runs: from 32 s (32 atoms, 49 k-points, cell with vacuum) to 2.5 min (32 atoms, 240 k-points) on 16 vCPUs, summing to 13 min.", "Together these used 6.9 vCPU-hours.", "These runs were for 7 cuts of its faces together."]}}